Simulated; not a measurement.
{"formula": "V2FeGa", "space_group": "Ama2", "property": "magnetic ground state among collinear orders", "method": {"name": "r²SCAN", "program": "dft", "known_error": "On metals of V to Ni other than oxides and halides in our tests, it told rightly whether a magnet has a net moment or is an antiferromagnet in 82 of 96, made strong magnets' net moments 14% too large on average, and gave moments to 13 of 22 that have no magnetic order. Its competing phases and elements may have used any of our builds. Put on one zero, their energies agreed within 0.13 meV per atom in nine of ten, but about one magnetic run in fifty ended in another state."}, "notes": ["The moments are spins alone, and a site's is that within a sphere whose radius is about 0.4 of its atom's shortest bond.", "A label such as V1 counts that element's sites, in the structure's order.", "The polarisation is averaged over about 0.1 eV.", "Moments that are too large can reverse the polarisation's sign, as they do in iron.", "r²SCAN puts the magnetic metals Cr, Fe and Co too low in energy beside many of their compounds, so one that has been made can seem unstable, most of all where that element is among its competing phases.", "In our tests r²SCAN made most magnetic metals' net moments too large, a few by over half. A weak moment can be several times too large, and even a large one may not be real."], "caution": "Some of these results are doubtful; see the notes after them.", "structure": {"cell": {"a": 4.64, "b": 6.671, "c": 6.642}, "sites": [["V", "4a", 0, 0, 0], ["V", "4b", 0.25, 0.1207, 0.373], ["Fe", "4b", 0.25, 0.3736, 0.1211], ["Ga", "4b", 0.25, 0.2458, 0.7476]], "relaxed_in": "r²SCAN", "starting_structure": "a calculated one from the Alexandria database"}, "values": {"magnetic_order": "ferrimagnetic", "kind_of_order_is_decided_in_this_method": true, "net_moment_μB_per_formula_unit": 0.85, "magnetisation_T": 0.19, "site_moments_μB": {"V1": 0.05, "V2": -0.93, "Fe": 2.14}, "spin_polarisation_at_fermi_level_percent": 12, "list_of_orders": [{"order": "the ground state's order (spins opposed in all of the Fe–V2 pairs at 2.33 Å, all at 2.38 Å, none of the V2–V2 pairs at 2.82 Å and none of the Fe–Fe pairs at 2.87 Å)", "energy_meV_per_magnetic_atom": 0}, {"order": "spins opposed in all of the Fe–V2 pairs at 2.33 Å, none at 2.38 Å, none of the V2–V2 pairs at 2.82 Å and none of the Fe–Fe pairs at 2.87 Å (0.3 μB on V)", "energy_meV_per_magnetic_atom": 15.9}, {"order": "spins opposed in all of the Fe–Fe pairs at 2.87 Å (no moment on V)", "energy_meV_per_magnetic_atom": 47}]}, "ground_state": {"method": "r²SCAN", "program": "dft", "energy_above_hull_meV_per_atom": 51}, "notes_on_the_results": {"notes": ["By their coarse meshes of k-points, the list's energies can be several meV off.", "Spins are opposed in all of the Fe–V2 pairs at 2.33 Å and in all at 2.38 Å.", "This is the lowest state found from 19 collinear starts. The list's distances and energies, per magnetic atom, are from rougher runs with fewer k-points, on the structure relaxed from parallel spins. Some spins of a parallel start turned over by themselves, so there is no relaxed parallel state to compare with. The list leaves out further states, from +53 up. The atoms that count as magnetic here are half of the V and all of the Fe."]}}